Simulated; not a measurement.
{"formula": "Y3MgPd2CuAl2", "space_group": "Amm2", "property": "optical response and colour of a metal", "method": {"name": "r²SCAN", "program": "dft", "known_error": "In our tests on 21 metals, its reflectance near 633 nm missed the measured one by 4 percentage points in the median, but by 19 to 28 in copper, TiN and AuAl₂, and in an earlier test by 38 in VN."}, "notes": ["The spectrum is that of independent particles, without local fields or spin–orbit coupling. The free electrons' damping isn't calculated, but taken as 0.1 eV. The transitions between bands are smeared by 0.1 eV, and their lifetimes, which would smooth peaks and dips, are left out.", "A reflectance is a flat surface's at normal incidence, and the colour is that of its mirror reflection in daylight. They and ε are means over polarisations. The film is free-standing and has that mean ε, and the sunlight is AM1.5G. The sphere is far smaller than the wavelength, and a value for a range is a mean over photon energy.", "The lowest plasmon is taken as the first energy at which ε₁ rises through zero with an ε₂ under 2, or under 5 if that zero is sharp. The strongest peak of energy loss can lie far higher. Over 8 eV ε₁ often grazes zero, so the plasmon can be many eV wide, and another zero could have counted. Its energy hasn't been tested against measurement."], "structure": {"cell": {"a": 3.926, "b": 12.54, "c": 7.377}, "sites": [["Y", "2a", 0, 0, 0], ["Y", "4d", 0, 0.2105, 0.3891], ["Mg", "2b", 0.5, 0, 0.3575], ["Pd", "4e", 0.5, 0.1714, 0.091], ["Cu", "2a", 0, 0, 0.6082], ["Al", "4e", 0.5, 0.1166, 0.7135]], "relaxed_in": "r²SCAN", "starting_structure": "a calculated one from the Open Quantum Materials Database"}, "values": {"unscreened_plasma_energy_of_free_electrons_eV": 4.03, "least_unscreened_plasma_energy_over_polarisations_eV": 3.09, "polarisation_of_plasmon_and_onset": "along a", "lowest_plasmon_eV": 12.98, "interband_onset_eV": null, "reflectance_percent": {"450 nm": 52, "550 nm": 56, "633 nm": 55, "650 nm": 55}, "permittivity_at_633_nm": {"ε1": -2.5, "ε2": 17}, "interband_ε2": {"0.5 eV": 67, "0.75 eV": 50, "1 eV": 31, "1.25 eV": 22, "1.5 eV": 18, "2 eV": 17, "3 eV": 11, "5 eV": 6.4}, "plasmonic_quality_−ε1/ε2_at_633_nm": 0.14, "colour_CIELAB": {"L*": 79, "a*": 0, "b*": 3, "C*": 3}, "sunlight_absorbed_by_an_opaque_piece_percent": 39, "daylight_through_a_10_nm_film_percent": 27, "width_of_hyperbolic_range_eV": 0.0, "absorption_of_a_small_sphere_in_water_um2_per_um3": {"400 to 700 nm": 19, "700 to 1350 nm": 6.4}, "mean_interband_ε2_from_800_to_2500_nm": 35}, "ground_state": {"method": "r²SCAN", "program": "dft", "energy_above_hull_meV_per_atom": 6, "magnetic_order": "none"}, "notes_on_the_results": {"notes": ["The free electrons' plasma energy is 4.03 eV (5.3 along a, 3.1 along b and 3.3 along c). The plasmon is given for light polarised along a, where the crystal conducts best. That polarisation's ε₁ first rises through zero at 2.55 eV, but with an ε₂ of 9.8 that is too damped to count as a plasmon. The lowest zero that is sharp, or has little loss, is the plasmon at 12.98 eV.", "For light polarised along a, the ε₂ of the transitions between bands is already over 1 at 0.3 eV, the lowest energy that is looked at, so no onset is given. A clear window, in which it stays under 1 just above the plasmon, is looked for only where the plasmon lies under 5 eV.", "At 633 nm, depending on the polarisation, it reflects 57% along a, 54% along b and 54% along c, a contrast of 4 points by the unrounded values.", "The absorption of a small sphere of it in water has no strong, clear peak between 0.5 and 5 eV, but rises to 76 μm² per μm³ by 5 eV. The sphere's plasmon needs ε₁ near −3.5 and a small ε₂.", "From 2.55 eV to 2.87 eV, ε₁ is negative for one polarisation and positive for another. But to count as hyperbolic it has to be larger in size than ε₂ in both, and no such range is 0.05 eV wide. Within that stretch it comes nearest at 2.72 eV, where ε is 0.94 + 11i along a, −6.1 + 14i along b and −4.0 + 13i along c."]}, "run_times": {"this_property": ["r²SCAN single point with independent-particle optics (9 atoms, 360 k-points, 90-point k-mesh for the optics, 133 bands, k·p interpolation between the k-points): 1.9 min on 4 vCPUs (AMD EPYC)."]}}